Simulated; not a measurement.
{"molecule": "NbF", "what": "The cross section and rate for the ionisation of niobium monofluoride by electrons, with its polarisability, in the gas", "formula": "FNb", "about": "Each species is calculated as one molecule in vacuum, in its lowest form found. Molecules are chosen to fill series, and some have never been made.", "series": ["The ions of MF, in the gas", "The ions of NbX, in the gas", "The ions of NbOₙF, in the gas", "The ions of NbFₙ, in the gas", "The ions of NbFClₙ, in the gas"], "method": {"structure": "The lowest form found of the neutral, a quintet, from starts that the learned potential OrbMol-v2 proposed. It was relaxed in ωB97X-D3(BJ), in PySCF.", "cross_section": "The binary-encounter-Bethe (BEB) model of Kim and Rudd (Phys. Rev. A 50, 3954), a formula with no fitted constant, on the binding and kinetic energies of Hartree–Fock orbitals from PySCF 2.15.1. Those are in def2-TZVP. The level with the largest share (98%) of the orbital that ωB97X-D3(BJ)'s ion lacks is moved to ωB97M-V's vertical ionisation energy, as is any that lies above that, and the others keep Hartree–Fock's energies, which are often too deep. The rates depend strongly on those levels, so they're rougher than the peak. It's the total over all the ions that a collision gives, but leaves out excitation followed by autoionisation. Orbitals of like energies are listed together. Atoms beyond Ne have that basis uncontracted, and SBKJC core potentials, after Huo and Kim (Chem. Phys. Lett. 319, 576). Ionisation from those cores is left out.", "on_G₀W₀'s_levels": "The same sum, on ωB97X-D3(BJ)'s orbitals in that basis, with their binding energies from PySCF's G₀W₀ (density-fitted, by analytic continuation), and with no level moved. Each estimates a band of the photoelectron spectrum, without spin–orbit coupling, though beyond about 20 eV a real band often breaks up into satellites. Levels that DFT puts deeper than 40 eV only keep DFT's energies, and are marked so. A level's make-up is Löwdin's, in the free atoms' orbitals. Each spin has levels of its own, which only roughly stand for the ion's multiplets.", "dipole_and_polarisability": "ωB97M-V without its VV10 term, in PySCF, with all electrons in x2c-TZVPPall and diffuse functions. The polarisability is the electronic part alone, from the dipole in small static fields."}, "checks_against_measurements": ["On 1 measured peak cross section of a transition metal's compound, BEB on Hartree–Fock's levels is off by 0.30 Å² (2.0%), but that is too few to judge. BEB on G₀W₀'s levels is off by 9.7%.", "The rates, and the cross sections away from the peak, aren't checked.", "On 23 measured first photoelectron bands of transition metals' compounds (mostly closed shells), G₀W₀ is off by a mean of 0.25 eV (2.6%) and at most 0.7 eV, which passes the limit of 5% that was set beforehand. Their deeper levels aren't checked.", "On 16 measured polarisabilities (of hydrides, halides, three metallocenes and OsO4), ωB97M-V is off by a mean of 0.31 Å³ (3.6%), which passes the limit of 6% that was set beforehand, as do its trends. It had no case like this one, so this counts as unchecked."], "doubts": ["Some of these results are doubtful; see the notes after them."], "vertical_ionisation_energy_eV": {"ωB97M-V": 7.25, "PBE0-D3(BJ)": 7.46, "r²SCAN-D4": 7.52, "B2GP-PLYP-D3(BJ)": 7.3, "CCSD(T)": 7.4}, "Hartree–Fock_orbitals_[binding_eV,kinetic_eV,electrons]": [[7.2, 12.5, 1, "moved to the ionisation energy"], [9.1, 50.2, 1], [9.5, 44.8, 2], [15.9, 79.3, 3], [16.6, 80.9, 3], [39.7, 100.9, 2], [42.1, 46.4, 2], [44.9, 54.8, 1], [47.7, 45.7, 3], [72.6, 31.0, 1], [76.3, 30.4, 1], [713.5, 1013.4, 2]], "BEB_cross_section_Å²": {"8 eV": 0.181, "10 eV": 0.771, "12 eV": 1.53, "15 eV": 2.45, "20 eV": 3.72, "30 eV": 5.24, "50 eV": 6.23, "70 eV": 6.44, "100 eV": 6.25, "200 eV": 5.07, "500 eV": 3.08, "1000 eV": 1.9}, "its_peak": {"eV": 70, "Å²": 6.44}, "BEB_rate_coefficient_for_Maxwellian_electrons_m³_per_s": {"kT = 2 eV": {"value": 8.3e-16, "with_the_methods'_highest_and_lowest_ionisation_energies": [7.2e-16, 8.3e-16]}, "kT = 3 eV": {"value": 4.1e-15, "with_the_methods'_highest_and_lowest_ionisation_energies": [3.7e-15, 4.1e-15]}, "kT = 5 eV": {"value": 1.7e-14, "with_the_methods'_highest_and_lowest_ionisation_energies": [1.6e-14, 1.7e-14]}, "kT = 10 eV": {"value": 6.1e-14, "with_the_methods'_highest_and_lowest_ionisation_energies": [5.9e-14, 6.1e-14]}}, "on_G₀W₀'s_levels": {"G₀W₀_levels_[binding_eV,kinetic_eV,electrons,make-up]": [[7.4, 16.1, 1, "73% Nb 5s, 20% Nb 4d"], [7.4, 49.4, 1, "82% Nb 4d"], [7.9, 43.6, 2, "97% Nb 4d"], [14.1, 79.8, 3, "92% F 2p"], [14.5, 81.3, 2, "89% F 2p"], [14.7, 82.9, 1, "87% F 2p"], [34.4, 107.0, 2, "87% F 2s"], [38.2, 46.0, 1, "100% Nb 4p"], [39.0, 46.0, 1, "100% Nb 4p"], [40.7, 47.3, 1, "91% Nb 4p", "DFT's"], [41.8, 45.4, 3, "98% Nb 4p", "DFT's"], [64.9, 31.1, 1, "99% Nb 4s", "DFT's"], [66.7, 30.9, 1, "99% Nb 4s", "DFT's"], [672.4, 1012.9, 2, "100% F 1s", "DFT's"]], "BEB_cross_section_Å²": {"8 eV": 0.191, "10 eV": 1.18, "12 eV": 2.06, "15 eV": 3.15, "20 eV": 4.72, "30 eV": 6.43, "50 eV": 7.57, "70 eV": 7.76, "100 eV": 7.49, "200 eV": 6.0, "500 eV": 3.6, "1000 eV": 2.2}, "its_peak": {"eV": 68, "Å²": 7.76}, "BEB_rate_coefficient_for_Maxwellian_electrons_m³_per_s": {"kT = 2 eV": 1.1e-15, "kT = 3 eV": 5.4e-15, "kT = 5 eV": 2.2e-14, "kT = 10 eV": 7.7e-14}, "agreement": "Its first level, at 7.40 eV, is 2% above ωB97M-V's vertical ionisation energy without its spin–orbit shift. Its peak is 21% above that on Hartree–Fock's levels, and its rate at kT = 3 eV is 34% above theirs."}, "in_ωB97M-V": {"dipole_moment_D": 2.87, "mean_polarisability_Å³": 11.8}, "atoms_in_ωB97X-D3(BJ)_Å": "Nb 0.000 0.000 0.000; F -1.859 0.064 -0.305", "notes_on_the_results": {"doubts": ["In r²SCAN-D4, NbF⁺ at the neutral's structure slid away from the electronic state that it started in."]}, "run_times": ["ωB97X-D3(BJ) relaxations of a neutral species, with its vibrations, and its single points in four functionals and with spin–orbit coupling, and its ions at that structure, its Hartree–Fock orbitals and its dipole in small fields, in PySCF (2 atoms): 282 s on 4 vCPUs (AMD EPYC).", "ωB97X-D3(BJ) single points of a neutral and its cation, with the neutral's Hartree–Fock orbitals and G0W0 levels, in PySCF (2 atoms): 12 s on 4 vCPUs (AMD EPYC)."]}